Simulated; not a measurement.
{"formula": "RbLaSiSe4", "space_group": "P2_1/m", "property": "spin–orbit splittings at the band edges", "method": {"name": "r²SCAN with spin–orbit coupling", "program": "dft", "known_error": "In our tests on 11 semiconductors with no atom heavier than tellurium, r²SCAN's split-off energies were typically 5% under the measured ones (in Carrier and Wei, arXiv:cond-mat/0403409), while its gaps are usually too narrow, and its spin splittings have had only one test against measurement (Sakano et al., arXiv:1205.3005)."}, "notes": ["The bands, and so the gap, were made self-consistent with spin–orbit coupling, with no atom moved.", "The crystal has an inversion, which with time reversal keeps every level twofold, so no band's spins are split.", "Coordinates of k are in the reciprocal axes of the conventional cell.", "The remaining notes are on the crystal's structure and ground state.", "The gap in r²SCAN+rVV10 is typically 20 to 30% too narrow, by our tests."], "structure": {"cell": {"a": 6.785, "b": 6.943, "c": 9.296, "beta": 108.66}, "sites": [["Rb", "2e", 0.2305, 0.25, 0.4338], ["La", "2e", 0.2667, 0.25, 0.9487], ["Si", "2e", 0.7057, 0.25, 0.8152], ["Se", "2e", 0.8975, 0.25, 0.0659], ["Se", "2e", 0.8996, 0.25, 0.6597], ["Se", "4f", 0.4871, 0.5062, 0.7746]], "relaxed_in": "r²SCAN+rVV10", "starting_structure": "a calculated one from the Alexandria database"}, "values": {"r²SCAN_gap_without_the_coupling_eV": 2.48, "r²SCAN_gap_with_the_coupling_eV": 2.43, "valence_top_at": "Γ", "conduction_bottom_at": "near k = (0.44, 0, −0.17)", "valence_spin_splitting_meV": 0, "valence_spin_splitting_coefficient_α_eV_Å": 0, "conduction_spin_splitting_meV": 0, "conduction_spin_splitting_coefficient_α_eV_Å": 0}, "ground_state": {"method": "r²SCAN+rVV10", "program": "dft", "energy_above_hull_meV_per_atom": 0, "magnetic_order": "none"}, "notes_on_the_results": {"notes": ["Without the coupling, neither edge is a threefold level that lies clear of the other bands, so no split-off energy is given."]}, "run_times": {"this_property": ["r²SCAN single point, 2 runs (14 atoms): 6 s (24 k-points) and 13 s (96 k-points) on 4 vCPUs (AMD EPYC).", "r²SCAN single point with band energies (14 atoms, 24 k-points, bands at 85 k-points): 18 s on 16 vCPUs (Intel Xeon).", "r²SCAN single point with band energies, 3 runs (14 atoms, 24 k-points): from 6 s (bands at 10 k-points) to 13 s (bands at 30 k-points) on 4 vCPUs (AMD EPYC), summing to 30 s.", "r²SCAN+SOC single point with band energies (14 atoms, 24 k-points, with a search for the band edges over many further k-points): 17 s on 16 vCPUs (Intel Xeon).", "Together these used 13 vCPU-minutes."]}}